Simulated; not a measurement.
{"film": "amorphous In–Ga–Zn oxide (In:Ga:Zn = 5:1:3)", "defect": "one added H", "method": "Plane-wave PAW DFT in VASP 6.6.1, with the potentials In_d, Ga_d_GW, Zn, O and H, at 450 eV, in a periodic amorphous cell of about 72 metal atoms, made self-consistent at the one k-point (¼, ¼, ¼). Each run begins with a rough one in PBEsol, which in a charged cell gives a BRMIX warning, as it starts from neutral atoms. Every run is a single point at a structure that r²SCAN relaxed in our DFT code, in a cell that a learned potential had quenched. A defect's structure is a minimum from a search about one site. It needn't be the lowest there, nor its charge the stable one. The cell has one defect for about 100 O, and a uniform background cancels any charge. Its O are matched to the perfect film's by the least movement, which also names any vacant site, and a distance from the defect is from the nearest of that site and its H. r²SCAN and LAK are meta-GGAs, and HSE06 is a screened hybrid. A quadrupole coupling, as NMR sees it, is C_Q = eQV_zz/h, where V_zz is the largest principal value in size of the electric field gradient at the nucleus, with the atoms at rest and no spin. η is that tensor's asymmetry, from 0 to 1, and near 1 the sign of C_Q means little. Q is 2.85783 for ²H, −25.58 for ¹⁷O, 772 for ¹¹⁵In, 107 for ⁷¹Ga and 122 for ⁶⁷Zn, in mb (Pyykkö, Mol. Phys. 116, 1328, 2018), the last good to 8%. The cores are frozen, so their polarisation is left out. The atoms described are any H, any hydroxyl's O, the nearest metal to any H on metal and, where electrons are trapped, the nearby metal or pair of metals whose spheres gain most s electrons in r²SCAN. Beside an H, those must also match the metals that hold the electrons in our DFT code. If that leaves no O or no metal, the most changed one is added, which is that within 4 Å whose 1s level the defect moves most, up or down. In, Ga and Zn count as bonded to O within 2.65, 2.35 and 2.5 Å, and to H within 2.45, 2.2 and 2.25, and H to O within 1.3.", "film's_making": "The film is modelled by 6 cubic, periodic and stoichiometric cells of 168 atoms, with no surface and no hydrogen of their own. A learned potential cooled each from a melt, at 10 K/ps from 1,900 to 700 K, at no pressure. 2 more of this film's cells were dropped for beginning to crystallise. r²SCAN relaxed the cells to zero pressure, though a cube keeps a shear stress of about 1 GPa, and aged them: it put a vacancy (neutral, and +2) or a proton at each O, or a hydride beside each metal atom, relaxed, undid that and relaxed again, and kept any form that was over 0.04 eV lower with no O–O or metal–metal bond. A wider search can still find lower ones. A sputtered or ALD film isn't made so, and its structure may differ.", "known_errors": "Against PySCF's r²SCAN with all electrons in 11 small molecules, the gradients at In, Ga and Zn were on average 10 to 12% too small with the usual potentials, and 2 to 4% with semicore ones, which free the next s and p shells. With either they were about 4% too small at O, and 3% too large at H. In four cells of amorphous InGaZnO₄, semicore potentials raised In's by 10%, Ga's by 9% and Zn's by 4%. No value here is corrected for that. In five defects' cells with the usual potentials, a cutoff of 600 eV or four k-points moved an element's in r²SCAN by under 1% on average. No larger cell was tried, and no second code has repeated a film.", "lab_check": "Against seven measured couplings of Zn, Ga and O in crystalline oxides and hydroxides, r²SCAN's median miss was 20%, which misses our bar of 15%, LAK's 20% and HSE06's 18%. r²SCAN's were 20 to 26% too small at three Ga, 43% at the one Zn, and up to 17% too large at three O. With semicore potentials, which we tried afterwards, its median miss was 18%. We found none at In or H, or in a film.", "series": "Quadrupole couplings: added H atoms in amorphous In–Ga–Zn oxide (In:Ga:Zn = 5:1:3)", "cell": {"name": "cell 2, site 113", "atoms_with_no_defect": "In40 Ga8 Zn24 O96", "side_Å": 12.97, "film's_density_g/cm³": 6.31}, "charge": "−1", "hydrogen_is": "a hydroxyl", "atoms_within_4_Å_of_the_defect_or_described_below,_by_their_numbers_in_this_cell,_xyz_in_Å": "H 168: 0.00 0.00 0.00; O 160: 0.09 0.56 0.85; O 89: 0.36 -0.46 -1.42; Ga 47: 1.60 -1.67 -0.66; Ga 41: -0.11 -0.02 2.59; Zn 59: 2.02 1.49 0.78; In 7: -1.30 2.32 0.46; O 125: 0.55 -2.71 0.45; O 144: 2.75 -0.52 0.28; In 14: 1.17 1.33 -2.19; O 108: -2.80 0.85 0.63; O 129: -0.26 2.71 -1.33; O 113: -2.51 -1.93 0.22; Ga 45: -1.17 -2.99 -0.29; Zn 56: -0.81 -1.20 -2.96; O 147: 0.72 3.06 1.26; O 140: 2.45 2.44 -0.88; O 115: -1.78 -0.55 3.09; O 72: -2.53 -0.22 -2.63; O 150: 1.28 -0.92 3.36; O 152: -0.98 -2.96 -2.09; In 39: -3.67 -0.46 -0.76; O 116: 0.13 1.53 3.64; In 24: -3.17 4.26 -0.32", "about_this_form": ["In r²SCAN this form's highest filled level lies over the conduction edge or within 0.3 eV of it, so in a larger cell the band may take its electrons.", "Its H is bonded as at charge +1, and metals nearby trap the two further electrons. Except in Ga-rich films with no In, such forms nearly always lie over their site's form at +1 in HSE06, even with the Fermi level at the conduction edge.", "The film doesn't go back once this defect is undone, so its changes include a lasting rearrangement."], "nuclei": [{"nucleus": "²H of atom 168", "is": "a hydroxyl's H", "neighbours_(and_how_many_O_each_metal_has)": "nearest O at 1.026 and 1.54 Å; its O has Ga at 1.84 Å (4 O), Zn at 2.14 Å (5 O), In at 2.28 Å (4 O)", "C_Q_MHz": {"r²SCAN": 0.142, "LAK": 0.137, "HSE06": 0.142}, "η": {"r²SCAN": 0.08, "LAK": 0.08, "HSE06": 0.08}}, {"nucleus": "¹⁷O of atom 160", "is": "a hydroxyl's O", "neighbours_(and_how_many_O_each_metal_has)": "Ga at 1.84 Å (4 O), Zn at 2.14 Å (5 O), In at 2.28 Å (4 O); H at 1.026 Å", "from_the_defect_Å": 1.03, "in_the_perfect_film": "Ga at 1.77 Å (4 O), Zn at 2.00 Å (5 O), In at 2.09 Å (6 O)", "moved_from_there_Å": 0.28, "in_the_perfect_film_in_r²SCAN": {"C_Q_MHz": 4.65, "η": 0.43}, "C_Q_MHz": {"r²SCAN": -4.49, "LAK": -4.6, "HSE06": -4.58}, "η": {"r²SCAN": 0.39, "LAK": 0.4, "HSE06": 0.39}}, {"nucleus": "¹¹⁵In of atom 7", "is": "a metal with a share of the trapped electrons", "neighbours": "O at 2.10, 2.11, 2.28 and 2.30 Å; nearest metal In at 2.80 Å", "from_the_defect_Å": 2.7, "in_the_perfect_film": "O at 2.09, 2.11, 2.13, 2.18, 2.44 and 2.47 Å; nearest metal In at 3.05 Å", "moved_from_there_Å": 1.86, "s_electrons_gained_in_r²SCAN": 0.16, "in_the_perfect_film_in_r²SCAN": {"C_Q_MHz": -178, "η": 0.68}, "C_Q_MHz": {"r²SCAN": 275, "LAK": 281, "HSE06": 297}, "η": {"r²SCAN": 0.38, "LAK": 0.27, "HSE06": 0.3}}, {"nucleus": "¹¹⁵In of atom 24", "is": "a metal with a share of the trapped electrons", "neighbours": "O at 2.11, 2.14, 2.16 and 2.16 Å; nearest metal In at 2.80 Å", "from_the_defect_Å": 5.32, "in_the_perfect_film": "O at 2.04, 2.07, 2.18, 2.38 and 2.38 Å; nearest metal Zn at 3.25 Å", "moved_from_there_Å": 0.43, "s_electrons_gained_in_r²SCAN": 0.09, "in_the_perfect_film_in_r²SCAN": {"C_Q_MHz": -381, "η": 0.1}, "C_Q_MHz": {"r²SCAN": 211, "LAK": 217, "HSE06": 227}, "η": {"r²SCAN": 0.34, "LAK": 0.2, "HSE06": 0.28}}], "other_atoms_within_4_Å": {"columns": "the atom (and its neighbours), its distance from the defect in Å, C_Q in MHz in the perfect film in r²SCAN, the same here in r²SCAN, LAK and HSE06, and η here in r²SCAN", "rows": ["O 89 (InGaZn, was In2GaZn) 1.54 -2.70 -2.92 -2.77 -3.07 0.60", "Ga 47 (4 O) 2.40 -10.9 9.3 9.2 9.6 0.53", "Ga 41 (4 O) 2.59 -17.7 15.0 15.1 15.8 0.67", "Zn 59 (5 O) 2.63 7.9 -11.5 -11.8 -12.0 0.34", "O 125 (InGa2) 2.80 4.87 4.26 3.99 4.42 0.46", "O 144 (InGaZn2) 2.81 4.05 3.45 3.23 3.57 0.46", "In 14 (5 O) 2.81 194 -133 -132 -140 0.75", "O 108 (In3, was In4) 2.99 3.05 6.09 5.68 6.42 0.18", "O 129 (In4) 3.03 -2.78 1.46 1.34 1.39 0.97", "O 113 (InGaZn, was In2GaZn) 3.17 -3.96 5.52 5.08 5.73 0.55", "Ga 45 (4 O) 3.22 12.8 -13.7 -13.7 -14.4 0.98", "Zn 56 (4 O, was 5 O) 3.29 -12.1 -15.0 -15.4 -16.0 0.17", "O 147 (In3Zn, was In2Zn) 3.39 -3.72 -2.41 -2.24 -2.61 0.75", "O 140 (In2Zn2) 3.57 -2.50 2.59 2.51 2.62 0.73", "O 115 (In2GaZn) 3.60 1.92 2.34 2.14 2.55 0.76", "O 72 (In2Zn2, was In3Zn2) 3.66 1.32 1.88 1.79 1.99 0.96", "O 150 (In3Ga) 3.71 -1.75 2.34 2.17 2.42 0.86", "O 152 (InGaZn2) 3.75 -2.49 -2.49 -2.37 -2.59 0.51", "In 39 (5 O, was 6 O) 3.77 281 -179 -178 -186 0.98", "O 116 (In3Ga) 3.95 2.27 2.20 2.11 2.31 0.22"]}, "run_times": ["r²SCAN ground state, with core levels and field gradients, in VASP, 2 runs (168 to 169 atoms): 593 to 613 s each on 16 vCPUs (AMD EPYC, Intel Xeon).", "LAK ground state, with core levels and field gradients, in VASP (169 atoms): 626 s on 16 vCPUs (Intel Xeon).", "HSE06 ground state, with core levels and field gradients, in VASP (169 atoms): 2,013 s on 16 vCPUs (Intel Xeon)."]}